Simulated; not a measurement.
{"formula": "YAg2CuF8", "space_group": "P-1", "property": "surface energy and work function", "of": {"face": "(1 1 0)", "termination": "F, with F at 0.24 Å and 2 F at 0.69 Å beneath it as cut"}, "method": {"name": "r²SCAN on a slab", "program": "dft", "known_error": "In our r²SCAN tests on four faces of Fe and Ni, work functions were 0.25 to 1.0 eV too low, and Fe's mean surface energy matched measurement; other magnets' are untested."}, "notes": ["The slab was started in the crystal's magnetic order, and no other was tried at the face.", "The surface stress is rough: in our test on one face of a metal, it went from 0.8 to 1.9 N/m with the mesh and the thickness.", "The moments are sizes, for each element's outermost atoms, however deep those lie. Each is within a sphere whose radius is about 0.4 of its atom's shortest bond, so a change in that bond at the face changes the value by that alone.", "The slab is bare and stoichiometric. A learned potential (PET-OMat) chose its cut and starting positions, from which r²SCAN relaxed it. A reconstruction may have been missed, and no other thickness was tried.", "The remaining notes are on the crystal's structure and ground state.", "Without a U, r²SCAN can turn an insulating oxide or halide with moments into a metal.", "r²SCAN can give a metal moments that are too large, or that the real one lacks, and can choose the wrong order."], "caution": "Some of these results are doubtful; see the notes after them.", "structure": {"cell": {"a": 3.895, "b": 5.316, "c": 7.86, "alpha": 87.85, "beta": 89.47, "gamma": 87.26}, "sites": [["Ag", "2i", 0.4775, 0.4789, 0.2683], ["Y", "1a", 0, 0, 0], ["Cu", "1b", 0, 0, 0.5], ["F", "2i", 0.02, 0.1332, 0.277], ["F", "2i", 0.0216, 0.3374, 0.8281], ["F", "2i", 0.3764, 0.761, 0.4673], ["F", "2i", 0.4995, 0.7859, 0.9454]], "relaxed_in": "r²SCAN", "starting_structure": "a calculated one from the Alexandria database", "slab": {"atoms": 48, "thickness_A": 12.8, "surface_cell": {"a": 6.44, "b": 7.86, "gamma": 88.5}}}, "values": {"surface_energy_J_per_m2": 0.25, "work_function_eV": 6.92, "tensile_surface_stress_averaged_over_directions_N_per_m": 0.7, "outer_atoms_move_out_from_slab_middle_A": {"F": 0.0}, "moment_within_spheres_of_topmost_atoms_μB": {"Ag": 0.37, "Cu": 0.73}, "their_moment_within_spheres_in_the_crystal_μB": {"Ag": 0.31, "Cu": 0.71}}, "ground_state": {"method": "r²SCAN", "program": "dft", "energy_above_hull_meV_per_atom": 68, "magnetic_order": "ferrimagnetic"}, "notes_on_the_results": {"notes": ["The atoms of so soft a crystal can stay where the learned potential left them, with forces under the limit, so the outer atoms' moves are unsure.", "The cut breaks 4.0 Ag–F (2.33 Å) and 4.0 Y–F (2.35 Å) bonds per nm², besides 4.0 Ag–F (2.62 Å) contacts, for the two new faces together.", "The remaining notes are on the crystal's structure and ground state.", "The ground state's Fermi level lies about 0.2 eV below a gap of about 1.1 eV, with 1 hole between them for every 12 atoms."]}, "run_times": {"this_property": ["The learned potential PET-OMat, first guess at the structure, which DFT may not use (12 atoms): 9 s on 4 vCPUs (Intel Xeon).", "The learned potential PET-OMat, screening and relaxations of candidate slabs, 3 runs (at most 96 atoms): from 2.3 min (1 face) to 7.6 min (13 faces) on 16 vCPUs, summing to 13 min.", "r²SCAN relaxation in a fixed cell, 6 runs (spin-polarised, cell with vacuum): from 4.8 min (48 atoms, 30 k-points, 7 steps) to 13 min (48 atoms, 36 k-points, 13 steps) on 16 vCPUs (Intel Xeon), summing to 49 min.", "r²SCAN single point, 10 runs (spin-polarised): from 1.7 min (12 atoms, 1,323 k-points) to 8.0 min (48 atoms, 81 k-points, cell with vacuum) on 16 vCPUs (Intel Xeon), summing to 45 min.", "Together these used 29 vCPU-hours.", "These runs were for 6 cuts of its faces together."]}}